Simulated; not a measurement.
{"formula": "TaCuGa", "space_group": "I4/mmm", "property": "electric field gradients and quadrupole couplings", "method": {"name": "r²SCAN", "program": "dft", "known_error": "In our tests on 74 crystals, 83 quadrupole couplings of various elements lay typically 10% from the measured ones, and within 25% four times in five, though small ones can be far off."}, "notes": ["The gradients are for atoms at rest. Vzz is the tensor's principal value of largest size. A coupling is the size of eQVzz/h, for the isotope's tabulated quadrupole moment Q (Stone, IAEA, INDC(NDS)-0833, 2021).", "Spin–orbit coupling is left out, which can move the gradients at and beside Ta. In our tests it moved some heavy elements' by next to nothing, and Bi's in Bi₂Se₃ by over half."], "caution": "Some of these results are doubtful; see the notes after them.", "structure": {"cell": {"a": 3.626, "c": 13.337}, "sites": [["Ta", "4e", 0, 0, 0.1784], ["Cu", "4c", 0, 0.5, 0], ["Ga", "4e", 0, 0, 0.3755]], "relaxed_in": "r²SCAN", "starting_structure": "a calculated one from the Alexandria database"}, "values": {"sites": {"Ta": {"Vzz_1e21_V_per_m2": -2.49, "asymmetry": 0.0, "isotope": "181Ta", "quadrupole_coupling_size_MHz": 191, "highest_NQR_line_MHz": 40.9}, "Cu": {"Vzz_1e21_V_per_m2": 1.49, "asymmetry": 0.7, "Vzz_axis": "at right angles to c", "isotope": "63Cu", "quadrupole_coupling_size_MHz": 7.91, "highest_NQR_line_MHz": 4.27}, "Ga": {"Vzz_1e21_V_per_m2": 1.23, "asymmetry": 0.0, "isotope": "69Ga", "quadrupole_coupling_size_MHz": 5.09, "highest_NQR_line_MHz": 2.54}}}, "ground_state": {"method": "r²SCAN", "program": "dft", "energy_above_hull_meV_per_atom": 83, "magnetic_order": "none"}, "notes_on_the_results": {"notes": ["By Löwdin's projections, Cu's d orbitals hold 9.69 electrons, and dxy + dx²−y² − (dxz + dyz)/2 − dz² is 0.00, with z along the axis of Vzz. These counts move charge from anions to cations, so they compare only between sites with like neighbours, and to about 0.03 electron. A positive imbalance makes Vzz more positive, but uneven p orbitals, which aren't counted, often outweigh it.", "At Ta and Ga, a coarser mesh of k-points may change the gradient by up to a quarter, or by 0.04 × 10²¹ V/m² where it is small.", "The remaining notes are on the crystal's structure and ground state.", "The crystal lies 83 meV per atom above another structure of this formula, one from our own calculations in space group Cmcm."]}, "run_times": {"this_property": ["r²SCAN single point with electric field gradients (6 atoms, 4,608 k-points): 16 s on 16 vCPUs (Intel Xeon).", "r²SCAN single point with electric field gradients (6 atoms, 2,352 k-points): 26 s on 4 vCPUs (Intel Xeon).", "r²SCAN single point (6 atoms, 1,125 k-points): 26 s on 4 vCPUs (Intel Xeon).", "Together these used 7.7 vCPU-minutes."]}}